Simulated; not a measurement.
{"formula": "Sc2OBr3", "space_group": "C2/m", "property": "effective masses", "method": {"name": "r²SCAN+rVV10 without spin–orbit coupling or phonons, as the bare bands' conductivity masses, averaged over each edge's carriers at 300 K", "program": "The DFT code and BoltzTraP2 26.3.1"}, "notes": ["A carrier's mass is the harmonic mean over directions.", "The distance to the next band is the least at one k-point, among the states within 0.1 eV of the edge.", "Values are capped at 50 mₑ. A heavier mass is only rough, and the interpolation's noise can make it far too light.", "Coordinates of k are in the reciprocal axes of the conventional cell."], "caution": "Some of these results are doubtful; see the notes after them.", "structure": {"cell": {"a": 16.911, "b": 3.655, "c": 9.871, "beta": 110.08}, "sites": [["Sc", "4i", 0.0798, 0, 0.4668], ["Sc", "4i", 0.4212, 0, 0.247], ["O", "4i", 0.0471, 0, 0.649], ["Br", "4i", 0.1418, 0, 0.9657], ["Br", "4i", 0.2992, 0, 0.3686], ["Br", "4i", 0.4178, 0, 0.7452]], "relaxed_in": "r²SCAN+rVV10", "starting_structure": "a calculated one from the Alexandria database"}, "values": {"electron_mass_mₑ": 3.1, "electron_masses_by_direction_mₑ": {"along b": 2.1, "at 19° from a": 2.9, "at 19° from the normal to the ab plane": 7.5}, "electron_density_of_states_mass_mₑ": 2.9, "effective_density_of_conduction_states_at_300_K_per_cm3": 1.2e+20, "conduction_bottom_at": "zone-boundary point k = (0, 0, 0.5)", "distance_to_the_next_conduction_band_eV": 0.34, "hole_mass_mₑ": 11, "hole_masses_by_direction_mₑ": {"along b": 4.0, "at 14° from c": "over 50", "at 14° from the normal to the bc plane": "over 50"}, "hole_density_of_states_mass_mₑ": 12, "effective_density_of_valence_states_at_300_K_per_cm3": 1.1e+21, "valence_top_at": "zone-boundary point k = (0.5, 0.5, 0)", "distance_to_the_next_valence_band_eV": 2.84}, "ground_state": {"method": "r²SCAN+rVV10", "program": "dft", "energy_above_hull_meV_per_atom": 6, "magnetic_order": "none"}, "notes_on_the_results": {"notes": ["Holes, whose edge lies at the zone-boundary point k = (0.5, 0.5, 0): 3.95 mₑ along b, 56 at 14° from c and 150 at 14° from the normal to the bc plane, with a harmonic mean of 10.8. Their density-of-states mass, with all bands and valleys, is 12.1 mₑ. At the edge's own wavevector, the next band lies 3.08 eV lower. Among the states within 0.1 eV of the edge, that vertical distance falls to about 2.84 eV.", "The remaining notes are on the crystal's structure and ground state.", "At its size, the gap in r²SCAN+rVV10 is typically 20 to 40% too narrow, by our tests, and can be under half the real one."], "on_the_method": {"known_error": "We have no test on bands as narrow as its electrons' and holes', whose masses depend strongly on the functional, and whose real carriers often hop as small polarons."}}, "run_times": {"this_property": ["r²SCAN+rVV10 single point with band energies, 5 runs (12 atoms, 90 k-points): from 9 s (bands at 36 k-points) to 57 s (bands at 320 k-points) on 16 vCPUs (Intel Xeon), summing to 1.9 min.", "r²SCAN+rVV10 single point with band energies (12 atoms, 90 k-points, bands at 1 k-point): 14 s on 4 vCPUs (Intel Xeon).", "BoltzTraP2, band interpolation and Boltzmann transport (12 atoms, 3 bands, 349 irreducible k-points): 3 s on 4 vCPUs (AMD EPYC).", "Together these used 32 vCPU-minutes."]}}